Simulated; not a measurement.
{"formula": "C9H6Cu3O9", "space_group": "P2_1/m", "property": "magnetic ordering temperature, exchange couplings and magnons", "method": {"name": "r²SCAN+rVV10 fit to collinear orders' energies, with a classical Monte Carlo", "program": "The DFT code and UppASD 6.0.2", "known_error": "Our tests had too few crystals with such spins to give its error."}, "notes": ["These values belong to the calculated collinear order, which may well not be the real one, and another order would have others.", "The couplings are from the energies of collinear orders, with the relaxed crystal held. 19 runs were made, in cells of up to 108 atoms. The k-meshes have 12 to 20 points.", "This fit gave KCuF₃ five times its measured temperature, so with spins on Cu its temperatures may be far too high.", "The Curie–Weiss temperature is much rougher than an ordering temperature, and can have the wrong sign where couplings compete.", "A coupling's neighbours are the number of such pairs that an atom of its first site has, on average.", "With the same couplings, quantum spins S would have mean-field and Curie–Weiss temperatures (S + 1)/S times as large as these classical ones.", "An element's sites are numbered as they come in the structure.", "The remaining notes are on the crystal's structure and ground state.", "r²SCAN binds monovalent Cu in oxides too weakly against divalent Cu and the metal, by about 0.1 eV for each Cu atom in our test against measurement. So it makes Cu₂O unstable against CuO and Cu, though the real one is stable.", "Without a U, the gap in r²SCAN+rVV10 of a compound with moments on an open d shell can be several times too narrow.", "r²SCAN+rVV10 can choose the wrong magnetic order, or give one to a crystal that really has none."], "caution": "Some of these results are doubtful; see the notes after them.", "structure": {"cell": {"a": 3.539, "b": 14.009, "c": 10.792, "beta": 96.25}, "sites": [["Cu", "2a", 0, 0, 0], ["Cu", "4f", 0.4307, 0.1304, 0.2255], ["H", "2e", 0.3064, 0.25, 0.0618], ["H", "2e", 0.6587, 0.25, 0.8643], ["H", "4f", 0.1309, 0.6536, 0.9242], ["H", "4f", 0.1501, 0.0968, 0.5452], ["C", "2e", 0.118, 0.25, 0.5342], ["C", "2e", 0.5068, 0.25, 0.7717], ["C", "2e", 0.882, 0.25, 0.4107], ["C", "4f", 0.223, 0.1637, 0.5922], ["C", "4f", 0.4183, 0.1637, 0.7115], ["C", "4f", 0.4599, 0.572, 0.226], ["O", "2e", 0.4833, 0.25, 0.1365], ["O", "4f", -0.0161, 0.0981, 0.118], ["O", "4f", 0.2087, 0.6692, 0.6354], ["O", "4f", 0.3648, 0.5764, 0.1086], ["O", "4f", 0.4622, 0.0012, 0.293]], "relaxed_in": "r²SCAN+rVV10", "starting_structure": "a measured one from the Crystallography Open Database"}, "values": {"curie_temperature_K": 12, "mean_field_temperature_K": 47, "curie_weiss_temperature_K": 47, "model_keeps_the_order": true, "magnon_bandwidth_meV": 47, "mean_spins_with_what_they_induce_μB": {"Cu1": 1.0, "Cu2": 1.0}, "chief_couplings": [{"pair": "Cu1–Cu2", "distance_Å": 3.28, "neighbours": 2, "J_meV": 5.74}, {"pair": "Cu1–Cu2", "distance_Å": 3.79, "neighbours": 2, "J_meV": 1.02}, {"pair": "Cu1–Cu2", "distance_Å": 5.85, "neighbours": 2, "J_meV": 0.09}, {"pair": "Cu1–Cu2", "distance_Å": 6.15, "neighbours": 2, "J_meV": -0.46}, {"pair": "Cu2–Cu2", "distance_Å": 3.35, "neighbours": 1, "J_meV": 4.72}, {"pair": "Cu2–Cu2", "distance_Å": 3.54, "neighbours": 2, "J_meV": 0.85}, {"pair": "Cu2–Cu2", "distance_Å": 4.87, "neighbours": 2, "J_meV": -0.5}, {"pair": "Cu2–Cu2", "distance_Å": 6.57, "neighbours": 1, "J_meV": 0.17}]}, "ground_state": {"method": "r²SCAN+rVV10", "program": "dft", "energy_above_hull_meV_per_atom": 160, "magnetic_order": "ferromagnetic", "kind_of_order_is_decided_in_this_method": false}, "notes_on_the_results": {"notes": ["They are fitted to E = −Σ J e·e over pairs of unit vectors, so a positive J favours parallel spins. There are 12 couplings, out to 7.0 Å, which take in those of longer bonds. Of the couplings, 4 are too small to tell from none, and taken as none. The fit has no separate term for 2 bonds within that reach, the shortest at 5.68 Å, so their couplings are either missing or taken in by others. The model lacks a coupling between spins two steps apart along a row of neighbours, at 7.1 Å, which no order in a merely doubled cell can show. The fit misses the energies by 0.07 meV per spin, where those energies span 12 meV per spin.", "All of one atom's couplings add up to: Cu1 +12.8, Cu2 +12.0 meV.", "In the model this order is stable against every small turn, so no spiral, canting or other order lies lower. But the coupling that the model lacks, two steps along a row, can turn such an order into a spiral, and usually lowers the ordering temperature. So a spiral isn't ruled out for the crystal.", "In one direction its order has next to no stiffness, since its layers or chains are hardly coupled or since couplings cancel, and a lone layer or chain of such spins never quite orders. So the Monte Carlo's figure is only an estimate: the temperature at which the order spreads across the finite sample that was simulated, or across one of its layers. Whether and where the real crystal orders would depend on its anisotropy and on quantum fluctuations, which are left out.", "The magnons are from linear spin-wave theory without anisotropy, and some spins twist almost freely, at least in one direction, so no stiffness is given for the long waves.", "The remaining notes are on the crystal's structure and ground state.", "The magnetic order is undecided, since the lowest states are too close to rank with confidence."]}, "run_times": {"this_property": ["r²SCAN+rVV10 single point, 19 runs (spin-polarised): from 12 s (54 atoms, 20 k-points) to 60 s (108 atoms, 12 k-points) on 16 vCPUs, summing to 11 min.", "UppASD, classical Heisenberg Monte Carlo temperature scan with the model's ground state and spin waves (6 spins and 28 couplings per cell, supercells of some thousands of spins): 28 s on 16 vCPUs (Intel Xeon).", "Together these used 3.0 vCPU-hours."]}}